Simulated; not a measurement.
{"formula": "Sr2Ir2In", "space_group": "Immm", "property": "optical response and colour of a metal", "method": {"name": "r²SCAN", "program": "dft", "known_error": "In our tests on 21 metals, its reflectance near 633 nm missed the measured one by 4 percentage points in the median, but by 19 to 28 in copper, TiN and AuAl₂, and in an earlier test by 38 in VN."}, "notes": ["The spectrum is that of independent particles, without local fields or spin–orbit coupling. The free electrons' damping isn't calculated, but taken as 0.1 eV. The transitions between bands are smeared by 0.1 eV, and their lifetimes, which would smooth peaks and dips, are left out.", "A reflectance is a flat surface's at normal incidence, and the colour is that of its mirror reflection in daylight. They and ε are means over polarisations. The film is free-standing and has that mean ε, and the sunlight is AM1.5G. The sphere is far smaller than the wavelength, and a value for a range is a mean over photon energy. The dip is the lowest clear local minimum from 390 to 750 nm, and its place is only rough.", "The lowest plasmon is taken as the first energy at which ε₁ rises through zero with an ε₂ under 2, or under 5 if that zero is sharp. The strongest peak of energy loss can lie far higher. Over 8 eV ε₁ often grazes zero, so the plasmon can be many eV wide, and another zero could have counted. Its energy hasn't been tested against measurement."], "caution": "The crystal's structure or ground state is in some doubt; see the notes after the results.", "values": {"unscreened_plasma_energy_of_free_electrons_eV": 3.57, "least_unscreened_plasma_energy_over_polarisations_eV": 2.42, "polarisation_of_plasmon_and_onset": "along a", "lowest_plasmon_eV": 11.05, "interband_onset_eV": null, "reflectance_percent": {"450 nm": 41, "550 nm": 49, "633 nm": 51, "650 nm": 50}, "permittivity_at_633_nm": {"ε1": -1.3, "ε2": 19}, "dip_in_reflectance": {"wavelength_nm": 430, "reflectance_percent": 39}, "interband_ε2": {"0.5 eV": 30, "0.75 eV": 19, "1 eV": 23, "1.25 eV": 18, "1.5 eV": 13, "2 eV": 17, "3 eV": 10, "5 eV": 4.9}, "plasmonic_quality_−ε1/ε2_at_633_nm": 0.07, "colour_CIELAB": {"L*": 75, "a*": -1, "b*": 8, "C*": 8}, "sunlight_absorbed_by_an_opaque_piece_percent": 51, "daylight_through_a_10_nm_film_percent": 32, "width_of_hyperbolic_range_eV": 0.0, "absorption_of_a_small_sphere_in_water_um2_per_um3": {"400 to 700 nm": 17, "700 to 1350 nm": 5.8}, "mean_interband_ε2_from_800_to_2500_nm": 20}, "structure": {"cell": {"a": 4.363, "b": 5.924, "c": 9.476}, "sites": [["Sr", "4i", 0, 0, 0.2968], ["Ir", "4g", 0, 0.2876, 0], ["In", "2b", 0, 0.5, 0.5]], "relaxed_in": "r²SCAN", "starting_structure": "a calculated one from the Alexandria database"}, "ground_state": {"method": "r²SCAN", "program": "dft", "energy_above_hull_meV_per_atom": 20, "magnetic_order": "none"}, "notes_on_the_results": {"notes": ["The free electrons' plasma energy is 3.57 eV (4.0 along a, 4.0 along b and 2.4 along c). The plasmon is given for light polarised along a, where the crystal conducts best. That polarisation's ε₁ first rises through zero at 0.89 eV, but with an ε₂ of 14 that is too damped to count as a plasmon. The lowest zero that is sharp, or has little loss, is the plasmon at 11.05 eV.", "Up to 8 eV, the mean ε₂ of the transitions between bands has local peaks of 30 at 0.5 eV, 21 at 1.8 eV and 4.3 at 6.7 eV. For light polarised along a, the ε₂ of the transitions between bands is already over 1 at 0.3 eV, the lowest energy that is looked at, so no onset is given. A clear window, in which it stays under 1 just above the plasmon, is looked for only where the plasmon lies under 5 eV.", "At 633 nm, by axis, ε is −9.5 + 31i along a, −2.2 + 16i along b and 7.7 + 8.3i along c. Depending on the polarisation, it reflects 66% along a, 53% along b and 33% along c, a contrast of 33 points.", "The absorption of a small sphere of it in water has no strong, clear peak between 0.5 and 5 eV, but rises to 97 μm² per μm³ by 5 eV. The sphere's plasmon needs ε₁ near −3.5 and a small ε₂.", "From 0.99 eV to 2.86 eV, ε₁ is negative for one polarisation and positive for another, and that is the widest of several such stretches. But to count as hyperbolic it has to be larger in size than ε₂ in both, and no such range is 0.05 eV wide. Within that stretch it comes nearest at 1.32 eV, where ε is 8.0 + 18i along a, −16 + 24i along b and 7.9 + 7.4i along c.", "The remaining notes are on the crystal's structure and ground state.", "Another structure of this formula, one from OQMD in space group C2/c, lies 10 meV per atom below the crystal.", "Spin–orbit coupling takes the ground state's density of states at the Fermi level from 0.37 to 0.49 per eV per atom."]}, "run_times": {"this_property": ["r²SCAN single point with independent-particle optics (5 atoms, 576 k-points, 288-point k-mesh for the optics, 90 bands, k·p interpolation between the k-points): 86 s on 4 vCPUs (Intel Xeon)."]}}